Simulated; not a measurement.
{"material": "amorphous SiO₂/largely crystalline HfO₂ with an oxide layer of 50% In and 50% Li", "family": "dipole layers between amorphous silica and largely crystalline hafnia", "design": {"dopant": "Li", "codopant": "In", "share": 50}, "added_cations_1e14_per_cm2": {"In": 3.63, "Li": 3.63}, "method": "Learned potentials made this structure. NEP89 quenched the two films, and PET-MAD relaxed them, and then, with every mass set to 25 u, melted the middle of the stack at 5000 K, held it at 3200 K for 4.5 ps, cooled it to 1400 K in 9 ps and then to 100 K, and relaxed it. r²SCAN at 500 eV (PAW, Γ point, dipole correction) then relaxed it for up to 12 steps, towards 0.12 eV/Å. Atoms tagged 0 stayed where the potentials put them, and those tagged 2 moved as one body. The undoped stacks' and crystalline oxides' values were calculated beforehand in the DFT code, with the same PAW files. A threshold shift is the vacuum step of a blank, which is the same stack with a layer of HfO₂, less this stack's.", "check_against_measurements": "This method missed its check: for six elements, differences between mean shifts were 0.32 V off, where 0.25 was allowed and predicting no change gives 0.44. That supports a large change's direction, and not its size. The other quantities are unchecked. No measured shift was compared for In. No measured shift was compared for Li.", "limits": "There is no silicon channel, gate metal or fixed charge, and the layer was put at the interface by hand. The potentials have no explicit long-range electrostatics. PET-MAD's energies favour large dipoles more than r²SCAN's do, so it probably exaggerates differences between layers. The slab's free faces can set its gap. The melt's height is fixed by an assumed volume for each oxide, which the added thickness mostly repeats.", "note": "This is one small glass. Its step scatters from glass to glass by 0.6 to 1.2 V, depending on the layer, so only the mean of many is a prediction. A state's shares are as the DFT code divides it among the atoms, and another division would give other shares.", "zero_of_the_shifts": "The blank only adds HfO₂ to HfO₂, which should shift nothing, yet its vacuum step lies 0.26 ± 0.05 V from that of the stack with no layer, for an unknown cause. So the zero of these shifts is unsure by about that much, and those from the blank were mostly more negative than the measured ones.", "threshold_shift_of_all_cells_V": {"mean": -0.662, "standard_error": 0.074, "cells": 127, "mean_from_the_stack_with_no_layer": -0.394}, "r2SCAN": {"vacuum_step_hafnia_less_silica_eV": -0.072, "slab_gap_eV": 3.358, "highest_filled_state_shares": {"O": 0.94, "Si": 0.0, "Hf": 0.05, "In": 0.0, "Li": 0.0}, "lowest_empty_state_shares": {"O": 0.55, "Si": 0.06, "Hf": 0.08, "In": 0.28, "Li": 0.02}, "threshold_shift_V": -1.605, "largest_force_left_eV_per_angstrom": 0.116, "dopants": {"In": {"effective_coordination_number": 4.58, "oxygen_bond_angstrom": 2.103, "share_of_its_oxygens_on_Si": 0.4, "share_of_its_oxygens_on_Hf": 0.6}, "Li": {"effective_coordination_number": 2.65, "oxygen_bond_angstrom": 1.971, "share_of_its_oxygens_on_Si": 0.58, "share_of_its_oxygens_on_Hf": 0.67}}, "Si_O_Si_bridges": 41, "oxygens_on_one_Si": 14, "O_O_bonds": 0}, "structure_from_the_learned_potentials": {"cell_angstrom": [10.5, 10.5, 28.0], "elements": "O O O O Si O O Si Si Si O O Si O O O O Si Si O O O O O Si Si O Si O O O O O Si Si Si O Si Si Si Si O O O O O O Si O O O O O O O O O O Si Si Si O O Si O O Si O O O Si O O O Hf O O Hf O O O Hf O O Hf O Hf Hf O O O O Hf Hf Hf O O O Hf Hf O O O O O O O Hf Hf Hf Hf O O Hf Hf O O O O Hf O O Hf Hf O Hf O Hf O O O Hf O O O O O O Hf O O O O O O O In In O Li Li In O O Li O O In Li O", "tags": "0100101111100111011011101001101010000000011100100110101000010000011011102121121212222122211211122112222222111111122211111211211212121212222212111111111111111111", "positions_angstrom": [[6.782, 2.084, 7.386], [9.051, 8.45, 10.622], [2.41, 1.189, 8.184], [6.141, 0.869, 5.147], [6.616, 7.296, 15.305], [6.708, 7.78, 6.415], [6.222, 5.67, 11.889], [0.899, 2.61, 11.378], [10.479, 5.228, 9.736], [7.103, 5.249, 13.192], [2.253, 5.496, 12.503], [4.824, 8.987, 5.268], [7.979, 6.825, 6.833], [4.188, 3.44, 9.676], [4.553, 6.087, 9.889], [0.752, 6.367, 10.542], [10.348, 5.186, 8.069], [2.356, 0.539, 9.63], [8.38, 7.299, 9.753], [9.706, 1.882, 7.789], [1.236, 1.256, 10.518], [10.03, 2.492, 12.221], [8.881, 5.698, 9.974], [5.014, 4.557, 7.584], [4.787, 2.078, 10.408], [10.426, 5.354, 6.453], [1.465, 5.712, 6.001], [9.422, 3.45, 13.371], [2.13, 9.441, 9.259], [2.702, 5.34, 8.279], [0.511, 3.784, 10.252], [10.083, 3.88, 5.897], [2.133, 2.759, 12.432], [9.359, 0.531, 8.623], [7.016, 2.098, 5.774], [4.957, 0.007, 5.875], [5.346, 5.989, 5.325], [6.513, 0.741, 8.244], [1.21, 9.049, 7.907], [5.143, 7.518, 5.935], [9.977, 2.309, 6.243], [6.791, 7.226, 9.884], [7.562, 7.584, 16.571], [10.313, 2.314, 16.567], [9.336, 6.486, 5.958], [7.905, 10.429, 8.262], [3.792, 0.766, 10.274], [2.366, 6.455, 7.152], [0.948, 1.643, 5.908], [2.375, 1.278, 15.026], [6.093, 1.433, 9.644], [7.331, 5.355, 7.022], [7.442, 10.106, 11.997], [8.602, 1.874, 5.434], [2.154, 8.098, 11.743], [1.222, 7.476, 7.697], [6.362, 3.542, 5.374], [3.753, 7.246, 6.798], [2.174, 0.802, 6.588], [5.63, 6.79, 10.917], [5.979, 4.816, 6.303], [10.334, 9.829, 8.182], [5.356, 10.391, 7.473], [4.13, 4.898, 8.9], [1.809, 9.721, 6.56], [5.006, 8.1, 11.571], [1.344, 6.752, 12.06], [3.577, 0.885, 5.767], [9.234, 0.602, 10.226], [0.348, 7.186, 13.282], [8.934, 9.946, 11.422], [8.545, 7.534, 8.153], [7.547, 5.565, 21.027], [5.39, 6.345, 15.75], [2.295, 6.684, 21.323], [9.543, 4.015, 18.408], [6.181, 9.188, 18.48], [9.297, 1.432, 21.324], [4.058, 10.273, 17.034], [7.545, 8.091, 20.834], [7.404, 0.805, 16.822], [4.045, 4.1, 22.423], [4.037, 2.844, 20.84], [5.795, 8.057, 22.786], [2.295, 1.435, 21.325], [8.505, 4.608, 12.646], [5.797, 6.683, 21.318], [4.044, 9.349, 22.421], [2.298, 5.25, 22.853], [2.468, 9.371, 18.996], [5.505, 0.938, 14.208], [0.542, 8.09, 20.837], [7.513, 7.59, 18.578], [2.126, 10.475, 16.389], [3.167, 3.985, 19.046], [5.798, 5.248, 22.847], [0.543, 2.841, 20.842], [6.038, 6.549, 19.253], [3.705, 1.745, 13.517], [5.796, 1.433, 21.323], [9.296, 2.805, 22.795], [2.293, 8.057, 22.793], [5.795, 10.497, 22.85], [2.296, 10.499, 22.851], [4.045, 0.318, 21.031], [7.545, 2.841, 20.839], [4.444, 3.943, 17.658], [7.59, 0.355, 18.668], [9.115, 3.8, 16.234], [0.377, 2.302, 18.424], [4.365, 9.891, 19.046], [10.019, 5.632, 16.408], [7.426, 6.596, 14.064], [0.545, 9.346, 22.422], [7.546, 9.345, 22.42], [9.296, 10.496, 22.851], [8.885, 9.282, 18.768], [2.249, 5.883, 19.283], [6.024, 8.734, 14.725], [0.459, 9.048, 18.864], [0.7, 7.651, 17.548], [7.546, 0.316, 21.033], [2.125, 4.458, 14.168], [5.393, 4.408, 15.947], [9.295, 8.054, 22.789], [0.366, 5.645, 18.294], [0.672, 0.23, 17.738], [7.547, 4.099, 22.42], [5.683, 1.035, 19.275], [9.295, 5.248, 22.849], [2.249, 5.853, 15.431], [0.546, 4.097, 22.426], [9.19, 1.448, 19.266], [5.794, 2.808, 22.791], [1.532, 3.956, 17.904], [0.546, 0.314, 21.032], [0.548, 5.563, 21.033], [2.294, 2.808, 22.796], [9.298, 6.682, 21.32], [4.037, 8.093, 20.837], [9.282, 6.636, 19.226], [4.045, 5.567, 21.032], [3.846, 3.498, 14.68], [2.342, 1.954, 19.226], [10.11, 10.067, 12.492], [8.502, 2.753, 14.474], [5.596, 9.678, 12.823], [0.638, 7.114, 15.394], [6.284, 4.192, 14.056], [3.436, 8.595, 10.663], [7.831, 4.132, 19.278], [5.859, 10.41, 15.97], [3.435, 10.313, 12.911], [5.025, 2.291, 11.958], [6.789, 2.336, 13.772], [0.112, 4.108, 14.269], [7.181, 4.036, 16.72], [1.444, 9.467, 13.096], [7.935, 4.48, 8.75], [1.462, 9.075, 15.16]]}, "structure_after_r2SCAN": {"cell_angstrom": [10.5, 10.5, 28.0], "elements": "O O O O Si O O Si Si Si O O Si O O O O Si Si O O O O O Si Si O Si O O O O O Si Si Si O Si Si Si Si O O O O O O Si O O O O O O O O O O Si Si Si O O Si O O Si O O O Si O O O Hf O O Hf O O O Hf O O Hf O Hf Hf O O O O Hf Hf Hf O O O Hf Hf O O O O O O O Hf Hf Hf Hf O O Hf Hf O O O O Hf O O Hf Hf O Hf O Hf O O O Hf O O O O O O Hf O O O O O O O In In O Li Li In O O Li O O In Li O", "tags": "0100101111100111011011101001101010000000011100100110101000010000011011102121121212222122211211122112222222111111122211111211211212121212222212111111111111111111", "positions_angstrom": [[6.782, 2.084, 7.386], [9.046, 8.479, 10.62], [2.41, 1.189, 8.184], [6.141, 0.869, 5.147], [6.378, 7.156, 15.169], [6.708, 7.78, 6.415], [6.074, 5.48, 11.727], [0.806, 2.563, 11.298], [10.484, 5.228, 9.709], [6.9, 5.107, 13.087], [2.226, 5.495, 12.501], [4.824, 8.987, 5.268], [7.979, 6.825, 6.833], [4.223, 3.467, 9.702], [4.547, 6.146, 9.785], [0.804, 6.357, 10.488], [10.348, 5.186, 8.069], [2.345, 0.511, 9.61], [8.41, 7.316, 9.758], [9.706, 1.882, 7.789], [1.196, 1.216, 10.462], [9.894, 2.417, 12.057], [8.915, 5.736, 10.013], [5.014, 4.557, 7.584], [4.782, 2.07, 10.398], [10.426, 5.354, 6.453], [1.465, 5.712, 6.001], [9.249, 3.314, 13.23], [2.125, 9.422, 9.265], [2.702, 5.34, 8.279], [0.497, 3.776, 10.22], [10.083, 3.88, 5.897], [2.02, 2.693, 12.378], [9.359, 0.531, 8.623], [7.016, 2.098, 5.774], [4.957, 0.007, 5.875], [5.346, 5.989, 5.325], [6.513, 0.741, 8.244], [1.21, 9.049, 7.907], [5.143, 7.518, 5.935], [9.977, 2.309, 6.243], [6.821, 7.145, 9.904], [7.359, 7.382, 16.417], [10.132, 2.132, 16.366], [9.336, 6.486, 5.958], [7.905, 10.429, 8.262], [3.782, 0.789, 10.222], [2.366, 6.455, 7.152], [0.948, 1.643, 5.908], [2.128, 0.794, 14.7], [6.096, 1.441, 9.647], [7.331, 5.355, 7.022], [7.406, 10.132, 11.946], [8.602, 1.874, 5.434], [1.932, 8.114, 11.968], [1.222, 7.476, 7.697], [6.362, 3.542, 5.374], [3.753, 7.246, 6.798], [2.174, 0.802, 6.588], [5.589, 6.754, 10.876], [5.979, 4.816, 6.303], [10.334, 9.829, 8.182], [5.356, 10.391, 7.473], [4.13, 4.898, 8.9], [1.809, 9.721, 6.56], [5.001, 8.031, 11.597], [1.205, 6.696, 12.085], [3.577, 0.885, 5.767], [9.225, 0.594, 10.222], [0.015, 6.793, 13.178], [8.919, 9.962, 11.424], [8.545, 7.534, 8.153], [7.178, 5.35, 20.834], [5.165, 6.188, 15.621], [1.926, 6.469, 21.131], [9.218, 3.752, 18.23], [5.833, 8.991, 18.219], [8.928, 1.217, 21.132], [3.821, 10.27, 16.873], [7.176, 7.876, 20.642], [7.221, 0.687, 16.697], [3.676, 3.885, 22.231], [3.668, 2.628, 20.648], [5.426, 7.841, 22.594], [1.926, 1.22, 21.132], [8.294, 4.46, 12.537], [5.428, 6.467, 21.126], [3.675, 9.134, 22.229], [1.929, 5.035, 22.661], [2.155, 9.162, 18.476], [5.351, 0.862, 14.164], [0.173, 7.875, 20.645], [7.163, 7.37, 18.415], [1.841, 10.205, 16.379], [2.834, 3.835, 18.917], [5.429, 5.033, 22.654], [0.174, 2.626, 20.65], [5.663, 6.353, 19.058], [3.572, 1.62, 13.43], [5.427, 1.218, 21.131], [8.927, 2.59, 22.602], [1.924, 7.842, 22.6], [5.426, 10.282, 22.657], [1.927, 10.284, 22.658], [3.676, 0.103, 20.839], [7.176, 2.626, 20.647], [4.133, 3.832, 17.562], [7.267, 0.151, 18.527], [8.826, 3.54, 16.09], [0.063, 2.062, 18.259], [4.04, 9.691, 18.84], [9.675, 5.367, 16.244], [7.168, 6.5, 13.891], [0.176, 9.131, 22.23], [7.177, 9.13, 22.228], [8.927, 10.28, 22.659], [8.53, 9.057, 18.634], [1.89, 5.738, 19.102], [5.814, 8.62, 14.646], [0.062, 8.819, 18.674], [0.245, 7.413, 17.387], [7.177, 0.101, 20.84], [1.936, 4.361, 14.075], [5.139, 4.251, 15.872], [8.926, 7.839, 22.597], [0.008, 5.414, 18.139], [0.245, -0.013, 17.553], [7.178, 3.884, 22.227], [5.343, 0.825, 19.085], [8.926, 5.033, 22.656], [1.948, 5.647, 15.449], [0.177, 3.882, 22.234], [8.849, 1.236, 19.085], [5.426, 2.593, 22.599], [1.21, 3.743, 17.808], [0.177, 0.099, 20.839], [0.179, 5.348, 20.841], [1.925, 2.592, 22.604], [8.929, 6.467, 21.128], [3.668, 7.878, 20.645], [8.901, 6.392, 19.047], [3.676, 5.352, 20.84], [3.594, 3.288, 14.672], [2.011, 1.669, 19.03], [10.052, 10.057, 12.536], [8.301, 2.576, 14.284], [5.599, 9.657, 12.766], [0.307, 6.882, 15.248], [6.074, 4.083, 13.986], [3.346, 8.796, 11.151], [7.396, 3.8, 18.87], [5.645, 10.285, 15.894], [3.459, 10.227, 12.619], [4.981, 2.245, 11.963], [6.565, 2.24, 13.552], [-0.048, 3.937, 14.113], [6.88, 3.792, 16.676], [1.409, 9.643, 13.232], [7.416, 4.791, 9.297], [1.278, 8.778, 15.165]]}, "run_times": ["melt and quench of 2 cells with the learned potential PET-MAD, 64 runs (160 atoms): 4,083 to 8,524 s each on 4 vCPUs (AMD EPYC).", "r²SCAN relaxation, 127 runs (160 atoms): 105 to 904 s each on 16 vCPUs (AMD EPYC, Intel Xeon).", "HSE06 single point, 4 runs (160 atoms): 442 to 1,433 s each on 16 vCPUs (AMD EPYC, Intel Xeon)."]}